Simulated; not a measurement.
{"fragment": "ScCpCl", "formula": "ScC5H5Cl", "abbreviations": {"Cp": "cyclopentadienyl, C5H5"}, "face": "Al₃Sc(111)", "about": "Part of a network of reactions for the thermal atomic layer deposition of Al3Sc on itself. The slab was cut from the crystal at rev-vdW-DF2's lattice (a = 4.094 Å), and is 7.3 Å thick, with its lowest 50% of atoms held and Al and Sc outermost. In rev-vdW-DF2 it had the lowest surface energy of 9 endings of 5 low-index faces that aren't polar, each in its smallest cell, at chemical potentials midway between those of the film's equilibria with its two neighbouring solids. In rev-vdW-DF2's tests of this slab with Cl, CO and an adatom, a finer k-mesh than the energies' moved an energy of adsorption by up to 0.03 eV (2.3%), a wider cell (where the site was the same) by 0.04 eV (2.8%), and more held layers by 0.11 eV (7.6%), where the percentages are of those energies' mean size.", "method": "Plane-wave PAW DFT. rev-vdW-DF2 made the structures and vibrations, from starts that learned potentials proposed, and r²SCAN+rVV10, optB88-vdW and RPBE are single points on those structures. optB88-vdW is close kin to rev-vdW-DF2, so their agreement shows little, and RPBE has no dispersion, so it binds large fragments too weakly. A star marks what is adsorbed. Each fragment is alone in its cell on a clean face, where a film that grows is crowded and rough. Energies are electronic, with no zero-point energy unless they say so. The slab is Al48Sc16, with its lowest 32 atoms held, in a cell of 1.16 nm² by 25 Å, with a dipole correction. Its k-mesh is 2×2 shifted for structures and 3×3 shifted for energies, which are extrapolated from a Gaussian smearing of 0.2 eV. Each energy had a search for lower electronic states. rev-vdW-DF2's also tested for a magnet, and the other methods have spin only where it found one. Free molecules and solids were relaxed in rev-vdW-DF2 too, in cells and meshes of their own, and each method has one cutoff for them and the slab. Atoms count as bonded within 1.22 times the sum of their covalent radii plus 0.1 Å, and hollows of different stacking aren't told apart. Wavenumbers are with the slab held still, so by the reduced mass the stretch of a bond to one of its atoms is too low, by up to about half where that atom is much the lighter.", "search": "The learned potential PET-MAD relaxed 112 starts, which were made by docking it at random sites. It then tried 96 changes to the lowest. Another learned potential relaxed 144 more starts. DFT relaxed 5 of the proposed structures.", "known_errors": ["Against 9 binding energies of H, O and small molecules on Ru, Rh and Ir, derived from measurements, the mean absolute error was 0.33 eV (29% of the mean size) in rev-vdW-DF2, 0.49 (43%) in r²SCAN+rVV10, 0.33 (29%) in optB88-vdW and 0.29 (25%) in RPBE. In rev-vdW-DF2, all of them were too strong. RPBE's error is mostly that of NH₃ and two alkanes, which it binds too weakly or not at all. In rev-vdW-DF2, 7 differences between them of over 0.2 eV (0.61 on average) were 25% off, and 100% had the right sign. So rev-vdW-DF2 missed our pass mark (0.2 eV and 25%, with differences under 50% off and 85% right in sign). Trends between faces are barely tested. No measured case had a halogen, a precursor or a large ligand, or was on Mo or a compound.", "In all 26 whole reactions that were checked against tabulated enthalpies (of metal halides, carbonyls and RuO₄), all four methods put the way from the gaseous precursor to the film too far uphill, by a mean 1.6 to 1.9 eV a molecule (47% to 57% of the mean size). Their spread doesn't show this error, and how it's shared among the steps is unknown.", "A random 75 early fragments were searched again, about three times as hard and from another seed. In rev-vdW-DF2 that found a state over 0.1 eV lower (3% of a mean formation energy) in 6 of them, by at most 0.8 eV. The larger ones among them had had about 50 to 65 starts on PET-MAD, where later ones have 112."], "formation_energy_eV": {"reaction": "Sc(solid) + 5 CH4(g) + HCl(g) → ScCpCl* + 8 H2(g)", "rev-vdW-DF2": 1.11, "r²SCAN+rVV10": 1.52, "optB88-vdW": 0.95, "RPBE": 2.58, "range": "1.63 eV, 106% of their mean size (0.57 eV without RPBE)", "signs": "agree"}, "in_rev-vdW-DF2": {"bonded": "Sc to 3 Al and 1 Sc; Cl to 1 Sc", "bonds_to_the_slab_Å": {"Sc1–Al(s)": [2.83, 2.89, 3.04], "Sc1–Sc(s)": [3.62], "Cl12–Sc(s)": [2.55]}, "own_bonds_Å": {"Sc1–C2": 2.44, "Sc1–C4": 2.45, "C2–C4": 1.42, "Sc1–C6": 2.48, "C4–C6": 1.42, "Sc1–C8": 2.47, "C6–C8": 1.42, "Sc1–C10": 2.45, "C2–C10": 1.42, "C8–C10": 1.42, "Sc1–Cl12": 2.5}, "bader_charge_e": 0.23, "bader_charges_e": {"Sc1": 1.53, "C2": -0.14, "C4": -0.17, "C6": -0.16, "C8": -0.16, "C10": -0.15, "Cl12": -0.73}, "work_function_eV": {"clean": 4.43, "with_it": 4.2}, "d_band_centre_of_the_bonded_atoms_when_clean_eV": 1.95, "largest_move_of_a_slab_atom_Å": 0.27, "wavenumbers_cm-1": "28 39 47 55 93 105 138 191 239 278 312 366 601 603 774 777 778 828 831 870 876 1000 1001 1043 1050 1117 1243 1351 1352 1421 1421 3102 3118 3130 3132 3147", "structure_Å": "Sc1 0.00 0.00 2.20; C2 0.08 0.20 4.63; H3 0.44 -0.65 5.20; C4 0.87 1.26 4.11; H5 1.95 1.38 4.22; C6 0.01 2.16 3.42; H7 0.31 3.08 2.93; C8 -1.31 1.64 3.50; H9 -2.21 2.11 3.09; C10 -1.27 0.43 4.25; H11 -2.11 -0.21 4.47; Cl12 0.04 -2.47 2.57; Sc(s) 0.10 -2.91 0.06; Al(s) 0.11 2.04 -0.05; Al(s) 1.62 -0.45 -0.16; Al(s) -1.41 -0.45 -0.22"}, "run_times": ["a search for a fragment's poses with the learned potential PET-MAD (76 atoms): 448 s on 16 vCPUs (AMD EPYC).", "relaxations with a learned potential, and not DFT (76 atoms): 21 s on one shared H100.", "rev-vdW-DF2 relaxation of a slab, 6 runs (64 to 76 atoms): 17 to 807 s each on 16 vCPUs (AMD EPYC, Intel Xeon).", "rev-vdW-DF2 single point on a slab, with a search for lower electronic states, 3 runs (64 to 76 atoms): 14 to 184 s each on 16 vCPUs (AMD EPYC, Intel Xeon).", "r²SCAN+rVV10 single point on a slab, with a search for lower electronic states, 2 runs (64 to 76 atoms): 59 to 70 s each on 16 vCPUs (AMD EPYC).", "optB88-vdW single point on a slab, with a search for lower electronic states, 2 runs (64 to 76 atoms): 23 to 28 s each on 16 vCPUs (AMD EPYC).", "RPBE single point on a slab, with a search for lower electronic states, 2 runs (64 to 76 atoms): 12 to 24 s each on 16 vCPUs (AMD EPYC).", "rev-vdW-DF2 force constants of an adsorbate by finite differences in the DFT code, 2 runs (76 atoms): 338 to 359 s each on 16 vCPUs (AMD EPYC)."]}